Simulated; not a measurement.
{"formula": "FeP2O6", "space_group": "C2/c", "property": "electric field gradients and quadrupole couplings", "method": {"name": "r²SCAN+U (U = 2.5 eV on Fe)", "program": "dft", "known_error": "In our tests on 74 crystals, none a known magnet or with a U, 83 quadrupole couplings lay typically 10% from the measured ones, but small ones can be far off, and in four salts with nearly degenerate d orbitals Fe's Mössbauer splittings were mostly 1.6 to 3 times too large."}, "notes": ["The gradients are for atoms at rest. Vzz is the tensor's principal value of largest size. A coupling is the size of eQVzz/h, for the isotope's tabulated quadrupole moment Q (Stone, IAEA, INDC(NDS)-0833, 2021). A site's number counts its element's sites in the structure's order.", "The gradients are those of the magnetic state, whose order, uneven filling of the orbitals or slight distortion can give a site a gradient or an asymmetry that the structure's symmetry forbids. Where it makes a site's atoms differ, the largest is given. An NQR line leaves out the hyperfine field of that order, which would split it.", "The remaining notes are on the crystal's structure and ground state.", "In our tests on oxides, the gap in r²SCAN with a U missed measured ones by 0.5 eV on average, and was about as often too wide as too narrow.", "r²SCAN+U can choose the wrong magnetic order, or give one to a crystal that really has none."], "caution": "The crystal's structure or ground state is in some doubt; see the notes after the results.", "structure": {"cell": {"a": 11.972, "b": 8.397, "c": 9.97, "beta": 118.84}, "sites": [["Fe", "4c", 0.25, 0.25, 0], ["Fe", "4e", 0, 0.5501, 0.25], ["P", "8f", 0.0108, 0.2352, 0.4779], ["P", "8f", 0.1942, 0.0056, 0.6974], ["O", "8f", 0.0371, 0.3744, 0.4083], ["O", "8f", 0.0452, 0.2591, 0.9166], ["O", "8f", 0.0777, 0.113, 0.1548], ["O", "8f", 0.1401, 0.1362, 0.5644], ["O", "8f", 0.2029, 0.4197, 0.8187], ["O", "8f", 0.2273, 0.077, 0.8471]], "relaxed_in": "r²SCAN+U (U = 2.5 eV on Fe)", "starting_structure": "a measured one from the Crystallography Open Database"}, "values": {"sites": {"Fe1": {"Vzz_1e21_V_per_m2": 16.7, "asymmetry": 0.15}, "Fe2": {"Vzz_1e21_V_per_m2": 19.6, "asymmetry": 0.22}, "P1": {"Vzz_1e21_V_per_m2": -7.19, "asymmetry": 0.59}, "P2": {"Vzz_1e21_V_per_m2": -6.91, "asymmetry": 0.72}, "O1": {"Vzz_1e21_V_per_m2": 9.58, "asymmetry": 0.12, "Vzz_axis": "towards a neighbouring P", "isotope": "17O", "quadrupole_coupling_size_MHz": 5.93, "highest_NQR_line_MHz": 1.77}, "O2": {"Vzz_1e21_V_per_m2": 8.7, "asymmetry": 0.43, "Vzz_axis": "towards a neighbouring P", "isotope": "17O", "quadrupole_coupling_size_MHz": 5.39, "highest_NQR_line_MHz": 1.56}, "O3": {"Vzz_1e21_V_per_m2": 14.2, "asymmetry": 0.22, "Vzz_axis": "at 20° to its shortest bond (to P)", "isotope": "17O", "quadrupole_coupling_size_MHz": 8.8, "highest_NQR_line_MHz": 2.61}, "O4": {"Vzz_1e21_V_per_m2": 13.8, "asymmetry": 0.33, "Vzz_axis": "at 23° to its shortest bond (to P)", "isotope": "17O", "quadrupole_coupling_size_MHz": 8.54, "highest_NQR_line_MHz": 2.51}, "O5": {"Vzz_1e21_V_per_m2": 9.07, "asymmetry": 0.44, "Vzz_axis": "towards a neighbouring P", "isotope": "17O", "quadrupole_coupling_size_MHz": 5.61, "highest_NQR_line_MHz": 1.63}, "O6": {"Vzz_1e21_V_per_m2": 9.67, "asymmetry": 0.09, "Vzz_axis": "towards a neighbouring P", "isotope": "17O", "quadrupole_coupling_size_MHz": 5.98, "highest_NQR_line_MHz": 1.79}}}, "ground_state": {"method": "r²SCAN+U", "program": "dft", "energy_above_hull_meV_per_atom": 0, "magnetic_order": "antiferromagnetic"}, "notes_on_the_results": {"notes": ["By Löwdin's projections, O3's p orbital along the axis of Vzz holds 1.48 electrons, and the two across it 1.82 each on average; O4's p orbital along the axis of Vzz holds 1.48 electrons, and the two across it 1.81 each on average; O6's p orbital along the axis of Vzz holds 1.58 electrons, and the two across it 1.79 each on average. These counts move charge from anions to cations, so they compare only between sites with like neighbours, and to about 0.03 electron. In our tests such counts followed large changes of a gradient, but not always those of about 10%.", "The remaining notes are on the crystal's structure and ground state.", "The electrons with a U may settle in several states, and this is the lowest that a search found in this cell."]}, "run_times": {"this_property": ["r²SCAN+U single point with electric field gradients (72 atoms, 60 k-points, spin-polarised): 2.2 min on 16 vCPUs (AMD EPYC).", "r²SCAN+U single point (72 atoms, 60 k-points, spin-polarised): 3.4 min on 16 vCPUs (AMD EPYC).", "Together these used 90 vCPU-minutes."]}}